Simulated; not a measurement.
{"material": "BaSb2", "space_group": "P2_1/m (11)", "method": "Plane-wave PAW DFT in our DFT code, on a perfect, fully ordered crystal, which may really be disordered, or stable only at another pressure or temperature. The main method, r²SCAN, relaxed it at 0 K within its space group, and searched its primitive cell for a lower electronic or magnetic state. Its Fermi surface is in r²SCAN, PBEsol, LAK (the meta-GGA of Lebeda, Aschebrock and Kümmel), HSE06 and r²SCAN with spin–orbit coupling, all from that structure and any moments, with no further search. Spin–orbit coupling is left out unless it's named. The interpolated bands were cut into sheets at a row of energies, for a thermal mean at 295 K, and Chambers's formula was summed over the electrons' semiclassical orbits on them, without magnetic breakdown. Except in any section on phonons, the scattering isn't calculated. Every state is assumed to have either the same mean free path λ or the same relaxation time, whose size then cancels from the weak-field Hall coefficient. The Hall tensors for assumed scattering in r²SCAN, PBEsol, LAK, HSE06 and r²SCAN with spin–orbit coupling, at 295 K, and any bands' parts of them, come instead from further runs, in which our own code summed the weak-field limit of Chambers's formula over the sheets' triangles, with no orbits. Those sheets were cut at the usual accuracy.", "definitions": "The Hall tensor R is that of E = (R B) × J, and is negative for electrons. Its mean is a third of its trace. The Hall density is 1/|eR|, from that mean, and counts the carriers only for a single round pocket. ρλ is the resistivity times an equal path, and its mean is that of the mean conductivity. The Hall mobility is the size of the mean R over the mean resistivity, so in an anisotropic metal it mixes directions. It's left out where the anisotropy is extreme, or puts it above the mobility for every choice of axes. The ballistic conductance is per area of the named plane. x lies along a, y in the plane of a and b, and z at right angles to both.", "tests": "Our tests, as shares of a Hall tensor's largest component (or of 0.5e-10 m³/C, if that is more), for assumed scattering: in the main method, finer meshes and sheets moved about 4,000 metals' tensors at 0 K by a median 0.3%, about one in 100 by over 10%, and the worst by 56%. Our own sum over the triangles stands in for the orbits where the usual sheets failed, where ρλ differs over tenfold between directions, or where the tensors at 0 and 295 K lie very far apart. In PBEsol, VASP with BoltzTraP2 repeated 131 cells of up to 8 atoms within a median 2.5% for equal paths and 5% for equal times, though a tenth were over about 20% off, and the worst 73%. The finer settings moved the mean transverse magnetoresistance at 100 T nm by a median 0.3% of itself and up to 20%, where it's over 0.001%. HSE06's k-mesh is twice as coarse as the others', and neither it nor the phonons' meshes were tested.", "lab_check": "Our Hall coefficients missed their lab check, which was fixed beforehand for equal paths. In 15 nonmagnetic compounds at room temperature, two of them silicides and none an aluminide, the main method's differed from the measured ones by a median 59%, with one sign wrong, and 5 of 14 elements' signs were wrong too. For equal times the compounds' differed by 57%, with no sign wrong. With the phonons' own scattering they differed by 39%, with no sign wrong, in the 14 that gave a value. Most of the measurements are of films or were read off figures, and three doubtful ones were left out. Other studies of three of our worst misses, which we looked for only afterwards, differ from those used by up to tenfold and lie nearer to ours, so these figures may overstate our errors up to twofold.", "doubts": ["Dispersion may matter to its structure, and was left out, so any weakly bound layers or chains may lie too far apart.", "Some of these results are doubtful; see the notes after them."], "with_the_phonons'_scattering": "Its phonons weren't calculated, so its stability is unchecked too.", "Hall_coefficient_at_295_K_for_assumed_scattering_1e-10_m3_C": {"r²SCAN": {"equal_mean_free_paths": {"xx": -24.8, "xz": -350.0, "yy": -195.0, "zx": -224.0, "zz": -362.0, "mean": -194.0}, "equal_relaxation_times": {"xx": -179.0, "xz": -192.0, "yy": -221.0, "zx": -127.0, "zz": -365.0, "mean": -255.0}}, "PBEsol": {"equal_mean_free_paths": {"xx": 16.1, "xz": -112.0, "yy": -35.3, "zx": -75.0, "zz": -94.0, "mean": -37.8}, "equal_relaxation_times": {"xx": -10.3, "xz": -96.5, "yy": -26.9, "zx": -70.5, "zz": -107.0, "mean": -48.1}}, "LAK": {"equal_mean_free_paths": {"xx": -67.3, "xz": -702.0, "yy": -605.0, "zx": -476.0, "zz": -820.0, "mean": -497.0}, "equal_relaxation_times": {"xx": -384.0, "xz": -327.0, "yy": -789.0, "zx": -177.0, "zz": -853.0, "mean": -676.0}}, "HSE06": {"equal_mean_free_paths": {"xx": 427.0, "xz": -1030.0, "yy": -2460.0, "zx": -594.0, "zz": -1080.0, "mean": -1040.0}, "equal_relaxation_times": {"xx": -413.0, "xz": -189.0, "yy": -3320.0, "zx": 159.0, "zz": -1330.0, "mean": -1690.0}}, "r²SCAN with spin–orbit coupling": {"equal_mean_free_paths": {"xx": 4.16, "xz": -441.0, "yy": -224.0, "zx": -275.0, "zz": -407.0, "mean": -209.0}, "equal_relaxation_times": {"xx": -98.5, "xz": -366.0, "yy": -196.0, "zx": -232.0, "zz": -457.0, "mean": -251.0}}}, "its_mean_for_equal_paths": {"sign": "All 5 methods with a value have it negative, though they share that assumption.", "range_across_methods_1e-10_m3_C": 1000.0, "as_percent_of_their_mean_size": 250.0}, "from_that_mean": {"r²SCAN": {"sign": "as of electrons", "Hall_density_1e22_per_cm3": 0.0322, "Hall_density_per_atom": 0.0117, "Hall_mobility_for_each_nm_of_path_cm2_V_s": 6.87}, "PBEsol": {"sign": "as of electrons", "Hall_density_1e22_per_cm3": 0.165, "Hall_density_per_atom": 0.0599, "Hall_mobility_for_each_nm_of_path_cm2_V_s": 2.79}, "LAK": {"sign": "as of electrons", "Hall_density_1e22_per_cm3": 0.0126, "Hall_density_per_atom": 0.00455, "Hall_mobility_for_each_nm_of_path_cm2_V_s": 9.04}, "HSE06": {"sign": "as of electrons", "Hall_density_1e22_per_cm3": 0.00602, "Hall_density_per_atom": 0.00218, "Hall_mobility_for_each_nm_of_path_cm2_V_s": 7.99}, "r²SCAN with spin–orbit coupling": {"sign": "as of electrons", "Hall_density_1e22_per_cm3": 0.0299, "Hall_density_per_atom": 0.0108, "Hall_mobility_for_each_nm_of_path_cm2_V_s": 7.0}}, "by_band_in_r²SCAN_for_equal_paths": {"about": "The bands near the Fermi level, upwards in energy, but for those with next to no part. Two that a screw axis sticks together on a face of the zone count as one.", "bands": [{"percent_of_the_conductivity": 43.5, "part_of_the_mean_Hall_coefficient_1e-10_m3_C": 157.0}, {"percent_of_the_conductivity": 56.5, "part_of_the_mean_Hall_coefficient_1e-10_m3_C": -351.0}]}, "magnetoresistance": {"about": "The rise of the resistivity in a field, in % and to no finer than 0.001, for equal paths. It depends only on the field times the path. A mean is over fields and currents along x, y and z. These values have no lab check.", "transverse_mean": {"r²SCAN": {"100 T nm": 5.9, "1000 T nm": 180.0}, "PBEsol": {"100 T nm": 4.4, "1000 T nm": 120.0}, "LAK": {"100 T nm": 9.1, "1000 T nm": 280.0}, "HSE06": {"100 T nm": 15.0, "1000 T nm": 490.0}, "r²SCAN with spin–orbit coupling": {"100 T nm": 4.7, "1000 T nm": 180.0}}, "longitudinal_mean": {"r²SCAN": {"100 T nm": 2.4, "1000 T nm": 25.0}, "PBEsol": {"100 T nm": 1.5, "1000 T nm": 18.0}, "LAK": {"100 T nm": 3.8, "1000 T nm": 30.0}, "HSE06": {"100 T nm": 6.2, "1000 T nm": 38.0}, "r²SCAN with spin–orbit coupling": {"100 T nm": 1.4, "1000 T nm": 16.0}}, "in_r²SCAN_at_100_T_nm": {"field along x": {"current along x": 2.6, "current along y": 8.5, "current along z": 6.6}, "field along y": {"current along x": 3.1, "current along y": 1.6, "current along z": 3.3}, "field along z": {"current along x": 6.7, "current along y": 7.0, "current along z": 3.1}}}, "Fermi_surface": {"r²SCAN": {"rho_lambda_1e-16_ohm_m2": {"xx": 324.0, "xz": -88.6, "yy": 224.0, "zx": -88.6, "zz": 372.0, "mean": 282.0}, "mean_speed_1e5_m_s": 3.41, "ballistic_conductance_1e15_S_m2": {"(001)": 0.0233, "(100)": 0.0272, "(010)": 0.0294, "(110)": 0.0298, "(101)": 0.0268, "(011)": 0.0294, "(111)": 0.03}}, "PBEsol": {"rho_lambda_1e-16_ohm_m2": {"xx": 137.0, "xz": -13.7, "yy": 107.0, "zx": -13.7, "zz": 185.0, "mean": 135.0}, "mean_speed_1e5_m_s": 4.07, "ballistic_conductance_1e15_S_m2": {"(001)": 0.0448, "(100)": 0.056, "(010)": 0.0596, "(110)": 0.0624, "(101)": 0.0508, "(011)": 0.0605, "(111)": 0.0615}}, "LAK": {"rho_lambda_1e-16_ohm_m2": {"xx": 742.0, "xz": -252.0, "yy": 438.0, "zx": -252.0, "zz": 696.0, "mean": 550.0}, "mean_speed_1e5_m_s": 3.17, "ballistic_conductance_1e15_S_m2": {"(001)": 0.0127, "(100)": 0.0137, "(010)": 0.015, "(110)": 0.0152, "(101)": 0.0145, "(011)": 0.0152, "(111)": 0.0157}}, "HSE06": {"rho_lambda_1e-16_ohm_m2": {"xx": 1890.0, "xz": -666.0, "yy": 1070.0, "zx": -666.0, "zz": 1560.0, "mean": 1300.0}, "mean_speed_1e5_m_s": 3.71, "ballistic_conductance_1e15_S_m2": {"(001)": 0.00567, "(100)": 0.00566, "(010)": 0.00629, "(110)": 0.00633, "(101)": 0.00647, "(011)": 0.00636, "(111)": 0.00658}}, "r²SCAN with spin–orbit coupling": {"rho_lambda_1e-16_ohm_m2": {"xx": 335.0, "xz": -87.5, "yy": 235.0, "zx": -87.5, "zz": 406.0, "mean": 299.0}, "mean_speed_1e5_m_s": 3.11, "ballistic_conductance_1e15_S_m2": {"(001)": 0.0215, "(100)": 0.0258, "(010)": 0.0281, "(110)": 0.0283, "(101)": 0.0249, "(011)": 0.0279, "(111)": 0.0284}}}, "at_0_K": {"Hall_coefficient_1e-10_m3_C": {"r²SCAN": {"equal_mean_free_paths": {"xx": -93.3, "xz": -399.0, "yy": -238.0, "zx": -258.0, "zz": -474.0, "mean": -268.0}, "equal_relaxation_times": {"xx": -442.0, "xz": -103.0, "yy": -272.0, "zx": -67.3, "zz": -555.0, "mean": -423.0}}, "PBEsol": {"equal_mean_free_paths": {"xx": -5.97, "xz": -106.0, "yy": -37.0, "zx": -65.7, "zz": -116.0, "mean": -52.9}, "equal_relaxation_times": {"xx": -37.2, "xz": -88.1, "yy": -22.8, "zx": -61.3, "zz": -134.0, "mean": -64.7}}, "LAK": {"equal_mean_free_paths": {"xx": -410.0, "xz": -1730.0, "yy": -1300.0, "zx": -1420.0, "zz": -2440.0, "mean": -1380.0}, "equal_relaxation_times": {"xx": -1770.0, "xz": -383.0, "yy": -2380.0, "zx": -481.0, "zz": -1800.0, "mean": -1980.0}}, "HSE06": {"equal_mean_free_paths": {"xx": 9440.0, "xz": -5170.0, "yy": -10000.0, "zx": -3450.0, "zz": 2090.0, "mean": 513.0}, "equal_relaxation_times": {"xx": 9880.0, "xz": -6230.0, "yy": -17300.0, "zx": -3980.0, "zz": 1360.0, "mean": -2020.0}}, "r²SCAN with spin–orbit coupling": {"equal_mean_free_paths": {"xx": 77.0, "xz": -557.0, "yy": -273.0, "zx": -352.0, "zz": -448.0, "mean": -214.0}, "equal_relaxation_times": {"xx": -122.0, "xz": -489.0, "yy": -272.0, "zx": -315.0, "zz": -613.0, "mean": -335.0}}}, "largest_change_of_a_component_with_finer_meshes_and_sheets_in_r²SCAN": {"equal_mean_free_paths": {"1e-10_m3_C": 8.1, "percent_of_the_largest_component": 1.7}, "equal_relaxation_times": {"1e-10_m3_C": 20.0, "percent_of_the_largest_component": 3.6}}}, "copper_calculated_likewise": {"Hall_coefficient_at_295_K_1e-10_m3_C": {"with_the_phonons'_scattering": {"r²SCAN": -0.399, "PBEsol": -0.389, "RPBE": -0.477}, "equal_mean_free_paths": {"r²SCAN": -0.357, "PBEsol": -0.358, "LAK": -0.35, "HSE06": -0.375}, "equal_relaxation_times": {"r²SCAN": -0.452, "PBEsol": -0.453, "LAK": -0.444, "HSE06": -0.472}}, "transverse_magnetoresistance_at_100_T_nm_percent": {"r²SCAN": 0.027, "PBEsol": 0.027, "LAK": 0.027, "HSE06": 0.028}}, "structure_in_r²SCAN": {"conventional_cell": {"lengths_A": [11.776, 4.4069, 12.8012], "angles_deg": [90.0, 100.97, 90.0]}, "primitive_vectors_A": [[11.776, 0.0, 0.0], [0.0, 4.4069, 0.0], [-2.437, 0.0, 12.5671]], "fractional_sites": [["Ba", 0.0516, 0.25, 0.269], ["Ba", 0.9484, 0.75, 0.731], ["Ba", 0.385, 0.25, 0.6024], ["Ba", 0.615, 0.75, 0.3976], ["Ba", 0.7183, 0.25, 0.9356], ["Ba", 0.2817, 0.75, 0.0644], ["Sb", 0.0513, 0.25, 0.9501], ["Sb", 0.9487, 0.75, 0.0499], ["Sb", 0.0707, 0.25, 0.5494], ["Sb", 0.9293, 0.75, 0.4506], ["Sb", 0.404, 0.25, 0.8828], ["Sb", 0.596, 0.75, 0.1172], ["Sb", 0.3845, 0.25, 0.2835], ["Sb", 0.6155, 0.75, 0.7165], ["Sb", 0.7179, 0.25, 0.6168], ["Sb", 0.2821, 0.75, 0.3832], ["Sb", 0.7373, 0.25, 0.216], ["Sb", 0.2627, 0.75, 0.784]]}, "notes_on_the_results": {"doubts": ["In r²SCAN, LAK, HSE06 and r²SCAN with spin–orbit coupling its Fermi surface is small, so a slight shift of its bands or slight doping could change these values greatly.", "In HSE06 the program found a gap on its coarse mesh, and warned that it may be false."]}, "run_times": ["r²SCAN relaxation of the crystal, with a search for lower electronic states, in our DFT code (18 atoms): 882 s on 32 vCPUs (AMD EPYC 9755).", "r²SCAN Fermi sheets at 295 K, with their orbits in a magnetic field, in our DFT code (18 atoms): 256 s on 16 vCPUs (Intel Xeon).", "r²SCAN Fermi sheets at 0 K, with their orbits in a magnetic field, in our DFT code, 2 runs (18 atoms): 70 to 173 s each on 16 vCPUs (AMD EPYC).", "PBEsol Fermi sheets at 295 K, with their orbits in a magnetic field, in our DFT code (18 atoms): 179 s on 16 vCPUs (Intel Xeon).", "PBEsol Fermi sheets at 0 K, with their orbits in a magnetic field, in our DFT code (18 atoms): 118 s on 16 vCPUs (Intel Xeon).", "LAK Fermi sheets at 295 K, with their orbits in a magnetic field, in our DFT code (18 atoms): 131 s on 16 vCPUs (Intel Xeon).", "LAK Fermi sheets at 0 K, with their orbits in a magnetic field, in our DFT code (18 atoms): 91 s on 16 vCPUs (AMD EPYC).", "HSE06 Fermi sheets at 295 K, with their orbits in a magnetic field, in our DFT code (18 atoms): 281 s on 16 vCPUs (Intel Xeon).", "HSE06 Fermi sheets at 0 K, with their orbits in a magnetic field, in our DFT code (18 atoms): 337 s on 16 vCPUs (Intel Xeon).", "r²SCAN with spin–orbit coupling Fermi sheets at 295 K, with their orbits in a magnetic field, in our DFT code (18 atoms): 737 s on 16 vCPUs (Intel Xeon).", "r²SCAN with spin–orbit coupling Fermi sheets at 0 K, with their orbits in a magnetic field, in our DFT code (18 atoms): 504 s on 16 vCPUs (Intel Xeon).", "r²SCAN Fermi sheets at 295 K, for the sum over their triangles, in our DFT code (18 atoms): 506 s on 16 vCPUs (Intel Xeon).", "PBEsol Fermi sheets at 295 K, for the sum over their triangles, in our DFT code (18 atoms): 351 s on 16 vCPUs (Intel Xeon).", "LAK Fermi sheets at 295 K, for the sum over their triangles, in our DFT code (18 atoms): 605 s on 16 vCPUs (Intel Xeon).", "HSE06 Fermi sheets at 295 K, for the sum over their triangles, in our DFT code (18 atoms): 516 s on 16 vCPUs (AMD EPYC).", "r²SCAN with spin–orbit coupling Fermi sheets at 295 K, for the sum over their triangles, in our DFT code, in which at least one calculation stopped for want of memory (18 atoms): 301 s on 16 vCPUs (AMD EPYC).", "r²SCAN with spin–orbit coupling Fermi sheets at 295 K, for the sum over their triangles, in our DFT code (18 atoms): 1,682 s on 32 vCPUs (Intel Xeon)."]}